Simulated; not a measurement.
{"formula": "InTiMoO6", "space_group": "P4_2nm", "property": "effective masses", "method": {"name": "r²SCAN+U without spin–orbit coupling or phonons, as the bare bands' conductivity masses, averaged over each edge's carriers at 300 K", "program": "The DFT code and BoltzTraP2 26.3.1"}, "notes": ["A carrier's mass is the harmonic mean over directions.", "The distance to the next band is the least at one k-point, among the states within 0.1 eV of the edge.", "Spin–orbit coupling on its heavy atoms can change the masses markedly.", "The moments are held in their order, which a real crystal may have lost at 300 K. Another order, even of nearly the same energy, can halve or double a heavy mass.", "Values are capped at 50 mₑ. A heavier mass is only rough, and the interpolation's noise can make it far too light.", "These masses can depend strongly on the U, and with the same U two codes differed by a quarter in one of our tests. Real carriers in such a crystal may hop as small polarons, which are left out.", "The remaining notes are on the crystal's structure and ground state.", "The gap in r²SCAN+U may be too narrow, but a U on Mo or W can also open a gap in a crystal that is really a metal.", "r²SCAN+U can choose the wrong magnetic order, or give one to a crystal that really has none.", "A U can give moments to a compound with one d electron that really has none, as it does the metal SrVO₃, and VO₂, whose ions really pair."], "caution": "Some of these results are doubtful; see the notes after them.", "structure": {"cell": {"a": 4.676, "c": 9.444}, "sites": [["In", "2a", 0, 0, 0], ["Ti", "2a", 0, 0, 0.339], ["Mo", "2a", 0, 0, 0.6665], ["O", "4c", 0.1833, 0.1833, 0.498], ["O", "4c", 0.2079, 0.2079, 0.8224], ["O", "4c", 0.2119, 0.2119, 0.1785]], "relaxed_in": "r²SCAN+U (U = 1.4 eV on Ti and 2.7 eV on Mo)", "starting_structure": "a calculated one from the Alexandria database"}, "values": {"electron_mass_mₑ": 3.1, "electron_masses_by_direction_mₑ": {"in the ab plane": 2.5, "along c": 5.7}, "electron_density_of_states_mass_mₑ": 5.6, "effective_density_of_conduction_states_at_300_K_per_cm3": 3.4e+20, "distance_to_the_next_conduction_band_of_its_spin_eV": 0.0, "hole_mass_mₑ": 16, "hole_masses_by_direction_mₑ": {"in the ab plane": 12, "along c": "over 50"}, "hole_density_of_states_mass_mₑ": 19, "effective_density_of_valence_states_at_300_K_per_cm3": 2e+21, "distance_to_the_next_valence_band_of_its_spin_eV": 0.0}, "ground_state": {"method": "r²SCAN+U", "program": "dft", "energy_above_hull_meV_per_atom": 30, "magnetic_order": "antiferromagnetic"}, "notes_on_the_results": {"notes": ["Holes: 11.6 mₑ in the ab plane and 72 along c, with a harmonic mean of 16.1. Their density-of-states mass, with all bands and valleys, is 18.6 mₑ. At the edge's own wavevector, the next band of its spin lies 0.16 eV lower. Among the states within 0.1 eV of the edge, that vertical distance falls to zero.", "The magnetic cell is twice as large as the crystal's primitive cell. That folds the bands, so the next band can be the same one, brought from another wavevector."], "on_the_method": {"known_error": "We have no test on magnets or on bands as narrow as its electrons' and holes', whose masses depend strongly on the functional and the U, and whose real carriers often hop as small polarons."}}, "run_times": {"this_property": ["r²SCAN+U single point with band energies, 6 runs (36 atoms, 100 k-points, spin-polarised): from 38 s (bands at 2 k-points) to 5.3 min (bands at 320 k-points) on 16 vCPUs (AMD EPYC), summing to 15 min.", "BoltzTraP2, band interpolation and Boltzmann transport (36 atoms, 18 bands, 155 irreducible k-points): 6 s on 4 vCPUs (Intel Xeon).", "Together these used 4.0 vCPU-hours."]}}